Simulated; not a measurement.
{"property": "core-level binding energies and their shifts (XPS)", "surface": "bare Cu(111)", "species": "MeNH2 (methylamine), adsorbed whole. Its N is bonded to 1 Cu of the surface.", "structure_from": "r²SCAN+rVV10 in our DFT code relaxed it, after a search with a learned potential. It's the lowest structure found in which the adsorbate stays whole, and its reactions, which may lead lower, weren't searched for. In that functional it lies at -0.99 eV from the clean slab and the free adsorbate.", "series": ["Core levels after adsorption of ammonia and the methylamines on bare Cu(111), changing the number of methyl groups", "Core levels after adsorption of ammonia and the primary amines, RNH2, on bare Cu(111), changing the group R", "Core levels after adsorption of MeNH2 on the close-packed faces of bare metals, changing the metal", "Core levels after adsorption of MeNH2 on the metals, nitrides and oxides that meet in selective deposition, changing the surface"], "slab": "The slab was cut from the bulk crystal, with 4 atomic layers. The lowest 2 are held at the bulk's places. Here its cell has 64 Cu, C, N and 5 H in all, on 0.88 nm², which makes 1.14 of the added species per nm².", "definition": "A binding energy is the energy that takes one electron out of that atom's core shell, with the other electrons relaxed and the nuclei held, as in the main line of an X-ray photoelectron spectrum (XPS). It counts from the Fermi level. For a shift from a gas, the clean face's work function is added. A shift is this line less the other, so that a positive one is a higher binding energy. Its initial-state part is the change in the depth of the shell's Kohn–Sham level without a hole, and its final-state part is the rest, which is negative where the hole is better screened. Satellites, multiplets and vibrations are left out.", "method": "Plane-wave PAW DFT in VASP 6.6.1, in r²SCAN, RPBE and PBEsol, all on that one structure, with a cutoff of 450 eV, real-space projectors, Gaussian smearing of 0.15 eV, a shifted 4×4 mesh, and the Coulomb kernel cut off across the vacuum. The PAW files are Cu, C, N_GW and H. Each energy is the difference of two self-consistent total energies, with and without the hole (ΔSCF). The hole is spherical and has no spin, and the rest of the core is frozen. The runs have no spin. The electron goes to the Fermi level. Our own classical correction, for a charge and its mirror image with the calculated dipole, takes out the repulsion of the hole's periodic images. Charges are Bader's, from critic2, and count the hole's own. They're only a rough guide to a shift, since a hole makes its atom's basin swell, and the border between two atoms of one element moves easily. So a species' gain of Bader electrons overstates what the hole draws from the slab, most of all where its atom is bonded to the surface. A bond here is a distance within about 0.4 Å of the sum of two covalent radii.", "scale": "The calculation gives only differences, so each functional is made to match one measured line of each element, which no shift depends on: N 1s at 405.52 eV in NH3 gas (as given by Jana and Herbert, 2023); C 1s at 290.84 eV in CH4 gas (as given by Wang and Chong, 2025); Cu 2p3/2 at 932.7 eV from the Fermi level in copper (as given by the X-Ray Data Booklet).", "known_errors": "Our lab check was on faces of metals, clean and with atoms or small molecules. r²SCAN missed 19 measured shifts of the substrate's own top atoms by 0.07 eV on average, or 20% of their mean size (RPBE by 0.06 eV and PBEsol by 0.06 eV), and by 0.1 at most, and had the right sign in 15 of the 15 of 0.2 eV or more. It missed 34 binding energies by 0.20 eV on average, or 0.05% (RPBE by 0.26 eV and PBEsol by 0.27 eV), and by 0.7 at most. In a change of those from one species or surface to another it missed by 0.29 eV, or 23% of the changes' mean size. That met our own marks. It had no case like this one, with such a species on this sort of substrate, so these values' errors may be larger. On the molecules by which we chose the PAW files, r²SCAN's shifts differed on average from those of all-electron PySCF, whose whole core relaxes, by 0.04 eV for N (1%; 8 molecules; 0.02 eV in the final-state part alone), 0.05 eV for C (1%; 10 molecules; 0.03 eV in the final-state part alone) and 0.09 eV for Cu (16%; 3 molecules; 0.10 eV in the final-state part alone). In tests on Al, Cu or Ru, a line moved by 0.02 eV on average and 0.07 at most with the holes twice as far apart, at the same coverage (6 holes, in PBEsol); by 0.01 eV on average and 0.02 at most with a finer k-mesh (6 holes, in PBEsol); by 0.04 eV on average and 0.14 at most with a cutoff of 600 eV and exact projectors (6 holes, in r²SCAN). At the top of a tall species the holes' distance moved one by 0.11 eV. No thicker slab of a metal was tested. No shift of a surface species from a free molecule was checked against measurements, and such a one also has the error of the face's vacuum level. The lines are for this coverage, and include the field of the species in the other cells. In three PBEsol tests outside metals, a quarter of the coverage moved a line by 0.14 to 0.37 eV, or 14 to 27% of the species' change to the vacuum level. A line also depends on its structure: bonds 0.02 Å shorter moved one molecule's Hf 4f by 0.22 eV.", "substrate": {"about": "Its own lines are of a hole in a supercell of 64 atoms of the bulk crystal, at the slab's calculated lattice. The scales' crystals have lattices of their own, so even a pure metal's line can differ a little from the one that sets its scale.", "binding_energy_eV": {"Cu 2p3/2": {"r²SCAN": 932.8, "RPBE": 932.81, "PBEsol": 932.81}}, "clean_face's_work_function_eV": {"r²SCAN": 4.85, "RPBE": 4.61, "PBEsol": 4.92}, "work_function_with_the_species_in_r²SCAN_eV": 3.78}, "lines": [{"line": "N 1s", "atom": "N1", "which_is": "N in MeNH2, bonded to 2 H and C, and to Cu of the surface", "atoms_like_it_with_itself": 1, "bond_lengths_ang": {"H": [1.02, 1.02], "C": [1.48], "surface Cu": [2.08]}, "height_over_the_clean_face's_outermost_heavy_atom_ang": 2.2, "binding_energy_eV": {"r²SCAN": 399.88, "RPBE": 399.89, "PBEsol": 399.85}, "shifts": [{"from": "free MeNH2's N bonded to 2 H and C", "eV": {"r²SCAN": -0.37, "RPBE": -0.58, "PBEsol": -0.37}, "initial-state_part_in_r²SCAN_eV": 2.76, "final-state_part_in_r²SCAN_eV": -3.13}], "in_r²SCAN": {"bader_charge_without_and_with_the_hole_e": [-1.17, -1.27], "species'_gain_of_bader_electrons_with_the_hole": 0.44, "correction_for_the_hole's_images_already_included_eV": -0.04}}, {"line": "C 1s", "atom": "C2", "which_is": "C in MeNH2, bonded to 3 H and N", "atoms_like_it_with_itself": 1, "bond_lengths_ang": {"H": [1.09, 1.09, 1.09], "N": [1.48]}, "height_over_the_clean_face's_outermost_heavy_atom_ang": 3.0, "binding_energy_eV": {"r²SCAN": 286.0, "RPBE": 285.99, "PBEsol": 285.87}, "shifts": [{"from": "free MeNH2's C bonded to 3 H and N", "eV": {"r²SCAN": -0.76, "RPBE": -0.97, "PBEsol": -0.82}, "initial-state_part_in_r²SCAN_eV": 1.66, "final-state_part_in_r²SCAN_eV": -2.42}], "in_r²SCAN": {"bader_charge_without_and_with_the_hole_e": [0.32, -0.82], "species'_gain_of_bader_electrons_with_the_hole": 0.38, "correction_for_the_hole's_images_already_included_eV": -0.1}}, {"line": "Cu 2p3/2", "atom": "Cu3", "which_is": "surface Cu bonded to 9 Cu, and to N of the species", "atoms_like_it_with_itself": 1, "bond_lengths_ang": {"Cu": "2.55 to 2.60", "species N": [2.08]}, "height_over_the_clean_face's_outermost_heavy_atom_ang": 0.2, "binding_energy_eV": {"r²SCAN": 932.5, "RPBE": 932.52, "PBEsol": 932.53}, "shifts": [{"from": "the substrate's own line", "eV": {"r²SCAN": -0.3, "RPBE": -0.29, "PBEsol": -0.28}, "initial-state_part_in_r²SCAN_eV": -0.18, "final-state_part_in_r²SCAN_eV": -0.12}], "in_r²SCAN": {"bader_charge_without_and_with_the_hole_e": [0.16, 0.66], "correction_for_the_hole's_images_already_included_eV": 0.0}}], "agreement_of_the_functionals": {"shifts_whose_sign_they_agree_on": 3, "shifts_whose_sign_they_disagree_on": 0, "their_mean_span": "0.15 eV, or 31% of the shifts' mean size"}, "clean_face's_top_atoms'_binding_energies_in_r²SCAN_eV": ["Cu bonded to 9 Cu, 0.0 Å deep: 932.48", "Cu bonded to 12 Cu, 2.0 Å deep: 932.77"], "structure": {"about": "In Å, with z along the outward normal. The atoms with lines are numbered, and the rest of the species and the slab's nearest atoms follow.", "cell_ang": [[10.07, 0.0, 0.0], [-5.035, 8.721, 0.0], [0.0, 0.0, 21.0]], "atoms": ["N1 0.00 0.00 0.00", "C2 1.04 -0.71 0.77", "Cu3 0.09 -0.06 -2.08", "H 1.02 -1.77 0.49", "H 2.02 -0.31 0.49", "H 0.89 -0.62 1.85", "H 0.00 0.99 0.25", "H -0.92 -0.36 0.24", "Cu -1.18 2.15 -2.27", "Cu 1.36 -2.26 -2.26", "Cu 2.63 -0.06 -2.26", "Cu 1.36 2.15 -2.26", "Cu -2.46 -0.06 -2.27", "Cu -1.19 -2.25 -2.26", "Cu -1.15 0.66 -4.24", "Cu 0.09 -1.49 -4.24", "Cu 1.34 0.66 -4.24"]}, "run_times": ["the ground state of a slab in VASP, in PBEsol and then RPBE and then r²SCAN (71 atoms): 1,612 s on 16 vCPUs (AMD EPYC).", "a core hole of a slab in VASP, in PBEsol and then RPBE and then r²SCAN, 3 runs (71 atoms): 2,034 to 2,573 s each on 16 vCPUs (AMD EPYC)."]}